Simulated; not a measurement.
{"layers_of": "acac", "formula": "C5H7O2", "series": "Only the coverage changes.", "abbreviations": {"acac": "acetylacetonate, C5H7O2"}, "face": "Rh(211)", "about": "Part of a network of reactions for the thermal atomic layer deposition of Rh on itself. The slab was cut from the crystal at rev-vdW-DF2's lattice (a = 3.811 Å), and is 8.4 Å thick, with its lowest 50% of atoms held. It has (111) terraces three atoms wide, between (100) steps. In rev-vdW-DF2's tests of this slab with Cl, CO and an adatom, a finer k-mesh than the energies' moved an energy of adsorption by up to 0.02 eV (1.3%), a wider cell (where the site was the same) by 0.006 eV (0.4%), and more held layers by 0.03 eV (1.7%), where the percentages are of those energies' mean size. The clean slab has no moment in rev-vdW-DF2, but r²SCAN+rVV10 has a magnetic state that is 2 meV an atom lower, which isn't used.", "method": "Plane-wave PAW DFT in our DFT code. rev-vdW-DF2 made the structures and vibrations, from starts that learned potentials proposed, and r²SCAN+rVV10, optB88-vdW and RPBE are single points on those structures. optB88-vdW is close kin to rev-vdW-DF2, so their agreement shows little. RPBE has no dispersion, so it binds large fragments too weakly, to the slab and to each other. A star marks what is adsorbed. Energies are electronic, with no zero-point energy unless they say so. PET-MAD ran with D3 dispersion. The slab is Rh72, with its lowest 36 atoms held, in a cell of 1.07 nm² by 30 Å, with a dipole correction. Its k-mesh is 2×2 shifted for structures and 3×3 for energies, which are extrapolated from a Gaussian smearing of 0.2 eV. Each energy had a search for lower electronic states. rev-vdW-DF2's also tested for a magnet, and the other methods have spin only where it found one. Each layer is the lowest that was found with every copy whole and touching the slab, and with no atom of the slab over about 1.8 Å from its site. It has to repeat with the cell, so an order that doesn't fit is missed. Copies may not come within bonding distance, of about 1.25 single bonds, except by metal, Si or B atoms, or as bare P. Nothing here tests a layer against breaking up, or against a compound of the film. The cell holds only a few copies, and some counts can't pack evenly in it. So where the binding jumps, and by how much, depends on the cell as well as on the ligand. ", "known_errors": ["Against 9 binding energies of H, O and small molecules on Ru, Rh and Ir, derived from measurements, the mean absolute error was 0.33 eV (29% of the mean size) in rev-vdW-DF2, 0.49 (43%) in r²SCAN+rVV10, 0.33 (29%) in optB88-vdW and 0.29 (25%) in RPBE. In rev-vdW-DF2, all of them were too strong. RPBE's error is mostly that of NH₃ and two alkanes, which it binds too weakly or not at all. In rev-vdW-DF2, 7 differences between them of over 0.2 eV (0.61 on average) were 25% off, and 100% had the right sign. So rev-vdW-DF2 missed our pass mark (0.2 eV and 25%, with differences under 50% off and 85% right in sign). Trends between faces are barely tested. No measured case had a halogen, a precursor or a large ligand, or was on Mo or a compound.", "Against the 7 densest layers seen in vacuum on Ru and Rh, the mean absolute error was 0.10 of a layer (17% of the mean size) in rev-vdW-DF2, 0.14 (23%) in r²SCAN+rVV10, 0.10 (17%) in optB88-vdW and 0.08 (14%) in RPBE. Ours end where one more molecule binds by under 30 kT, partly at assumed temperatures, and Cl's and Br's were 56% and 31% too dense in rev-vdW-DF2, though slow sticking may limit the measured ones. Against 2 measured falls of binding with coverage on Ru, the mean absolute error was 0.18 eV (41% of the mean size) in rev-vdW-DF2, 0.15 (34%) in r²SCAN+rVV10, 0.18 (40%) in optB88-vdW and 0.07 (16%) in RPBE. So rev-vdW-DF2 met our pass mark (20% in the layers, and 0.2 eV and 50% in the falls). No measured case was of a large ligand, or on Mo or a compound.", "For 42 random fragments and faces, a search twice as long from another seed differed by 0.010 eV a copy on average over 216 counts (4% of their mean change with coverage), and 0.24 at worst, where no atom of the slab had moved by over 0.8 Å. Where one had, it was 0.037 eV a copy on average over 69 counts (11% of their mean change with coverage), and 0.23 at worst.", "In 54 random cases with no spin in the narrower cells, VASP's r²SCAN+rVV10 gave the changes in a copy's mean energy with coverage within 0.011 eV of this program's on average (2.4% of their mean size), and 0.05 eV at worst."], "search": "At each count the learned potential PET-MAD began 80 to 112 relaxations, of ordered and random arrangements and of changes to the lowest. Another learned potential also ranked the lowest, with short anneals. DFT relaxed up to 5 of each count, and a lower one may exist.", "reaction": "5 CH4(g) + 2 H2O(g) → acac* + 8.5 H2(g)", "how_to_read": "A further copy's energy is the mean for those added since the row before. Structures have z from the clean slab's highest atom, and leave out H. Distances between copies leave out H.", "clean_face_in_rev-vdW-DF2": {"sides_Å": [[10.44, 0.0], [-2.09, 10.23]], "repeats_of_its_smallest_cell": 6, "work_function_eV": 5.15, "highest_atoms_Å": "Rh 5.91 0.85 -2.24; Rh 5.91 9.37 -2.24; Rh 3.82 2.55 -2.24; Rh 8.00 7.67 -2.24; Rh -0.35 5.96 -2.24; Rh 1.74 4.26 -2.24; Rh 0.00 8.52 -1.37; Rh 2.08 6.82 -1.37; Rh 0.00 0.00 -1.37; Rh 4.17 5.11 -1.37; Rh 6.26 3.41 -1.37; Rh 8.35 1.70 -1.37; Rh 2.43 9.36 -0.72; Rh 4.51 7.66 -0.72; Rh 2.43 0.84 -0.72; Rh 6.60 5.95 -0.72; Rh 8.69 4.25 -0.72; Rh 0.34 2.55 -0.72; Rh 4.83 1.66 0.00; Rh 6.92 -0.05 0.00; Rh 2.75 3.36 0.00; Rh 6.92 8.48 0.00; Rh -1.43 6.77 0.00; Rh 0.66 5.07 0.00"}, "layers": [{"copies": 1, "per_nm²": 0.9, "each_further_copy_eV": {"rev-vdW-DF2": 3.6, "r²SCAN+rVV10": 3.93, "optB88-vdW": 3.45, "RPBE": 5.83, "range": "2.38 eV, 57% of their mean size (0.48 eV without RPBE)", "signs": "agree"}, "in_rev-vdW-DF2": {"copies_by_their_bonds": {"C to 1 Rh (×2); O to 1 Rh (×2)": 1}, "bonds_to_the_slab_Å": {"C–Rh": "2.15 to 2.21", "O–Rh": "2.02 to 2.09"}, "mean_bader_charge_e": -0.56, "work_function_eV": 4.74, "largest_move_of_a_slab_atom_Å": 0.09, "structure_Å": "C 3.91 5.13 2.33; C 2.64 4.42 1.96; O 1.54 5.18 1.90; C 2.43 2.98 2.12; C 3.42 1.94 2.28; C 2.93 0.61 2.79; O 4.69 2.10 2.11"}}, {"copies": 2, "per_nm²": 1.9, "each_further_copy_eV": {"rev-vdW-DF2": 3.76, "r²SCAN+rVV10": 4.07, "optB88-vdW": 3.56, "RPBE": 6.26, "range": "2.70 eV, 61% of their mean size (0.51 eV without RPBE)", "signs": "agree"}, "mean_of_all_copies_eV": {"rev-vdW-DF2": 3.68, "r²SCAN+rVV10": 4.0, "optB88-vdW": 3.5, "RPBE": 6.05}, "in_rev-vdW-DF2": {"copies_by_their_bonds": {"C to 1 Rh (×3); O to 1 Rh (×2)": 2}, "bonds_to_the_slab_Å": {"C–Rh": "2.12 to 2.46", "O–Rh": "2.05 to 2.07"}, "to_the_nearest_other_copy_Å": "3.39", "mean_bader_charge_e": -0.56, "work_function_eV": 4.68, "largest_move_of_a_slab_atom_Å": 0.1, "structure_Å": "C 7.31 11.03 2.29; C 6.48 9.79 2.08; O 5.18 9.95 2.09; C 7.00 8.43 2.13; C 8.39 8.00 2.13; C 9.57 8.89 2.43; O 8.61 6.71 2.10; C 3.13 5.92 2.29; C 2.31 4.67 2.08; O 1.00 4.83 2.09; C 2.82 3.32 2.13; C 4.22 2.88 2.13; C 5.40 3.77 2.43; O 4.43 1.59 2.10"}}, {"copies": 3, "per_nm²": 2.8, "each_further_copy_eV": {"rev-vdW-DF2": 4.29, "r²SCAN+rVV10": 4.72, "optB88-vdW": 4.01, "RPBE": 7.05, "range": "3.04 eV, 61% of their mean size (0.71 eV without RPBE)", "signs": "agree"}, "mean_of_all_copies_eV": {"rev-vdW-DF2": 3.88, "r²SCAN+rVV10": 4.24, "optB88-vdW": 3.67, "RPBE": 6.38}, "in_rev-vdW-DF2": {"copies_by_their_bonds": {"C to 1 Rh (×2); O to 1 Rh (×2)": 2, "C to 1 Rh (×2); O to 1 Rh; O to 2 Rh": 1}, "bonds_to_the_slab_Å": {"C–Rh": "2.10 to 2.21", "O–Rh": "2.04 to 2.30"}, "to_the_nearest_other_copy_Å": "3.13 to 3.20", "mean_bader_charge_e": -0.57, "work_function_eV": 3.62, "largest_move_of_a_slab_atom_Å": 0.12, "structure_Å": "C 1.01 1.03 3.47; C 1.72 1.37 2.20; O 1.94 0.45 1.38; C 2.19 2.74 2.03; C 3.62 3.05 2.06; C 4.04 4.36 2.67; O 4.56 2.10 2.02; C 0.98 8.18 2.88; C 0.42 6.93 2.27; O 1.28 6.07 1.84; C -0.99 6.74 2.22; C -1.67 5.53 1.83; C -3.05 5.27 2.38; O -1.03 4.42 1.42; C 6.46 -2.39 3.80; C 6.43 -2.00 2.34; O 6.43 -2.91 1.49; C 6.57 -0.57 2.04; C 7.93 -0.05 1.98; C 8.19 1.36 2.45; O 8.98 -0.88 1.94"}}, {"copies": 4, "per_nm²": 3.7, "each_further_copy_eV": {"rev-vdW-DF2": 6.3, "r²SCAN+rVV10": 6.98, "optB88-vdW": 5.85, "RPBE": 8.23, "range": "2.38 eV, 35% of their mean size (1.13 eV without RPBE)", "signs": "agree"}, "mean_of_all_copies_eV": {"rev-vdW-DF2": 4.49, "r²SCAN+rVV10": 4.92, "optB88-vdW": 4.22, "RPBE": 6.85}, "in_rev-vdW-DF2": {"copies_by_their_bonds": {"C to 1 Rh (×2); O to 1 Rh (×2)": 1, "C to 1 Rh; O to 1 Rh": 1, "O to 1 Rh": 1, "C to 1 Rh; O to 1 Rh (×2)": 1}, "bonds_to_the_slab_Å": {"C–Rh": "2.17 to 2.44", "O–Rh": "2.01 to 2.11"}, "to_the_nearest_other_copy_Å": "2.85", "mean_bader_charge_e": -0.43, "work_function_eV": 4.75, "largest_move_of_a_slab_atom_Å": 0.15, "structure_Å": "C 4.59 7.09 2.26; C 6.03 7.00 1.82; O 6.44 5.82 1.45; C 6.91 8.10 2.22; C 8.24 7.80 2.72; C 8.60 8.18 4.13; O 9.10 7.16 2.06; C 13.91 -1.37 2.04; C 13.17 -0.11 2.38; O 13.47 0.50 3.42; C 12.13 0.40 1.48; C 11.14 1.33 2.04; C 10.87 1.47 3.50; O 10.37 2.00 1.30; C 1.44 5.93 4.25; C 0.72 5.36 3.06; O 1.31 5.59 1.92; C -0.47 4.67 3.16; C -1.27 4.57 4.35; C -2.62 3.89 4.15; O -0.98 5.03 5.47; C 4.18 3.21 4.22; C 4.28 2.96 2.74; O 3.41 3.56 2.05; C 5.33 2.18 2.10; C 6.14 1.16 2.73; C 6.02 0.74 4.17; O 6.99 0.49 2.06"}}, {"copies": 5, "per_nm²": 4.7, "each_further_copy_eV": {"rev-vdW-DF2": 6.25, "r²SCAN+rVV10": 6.72, "optB88-vdW": 5.83, "RPBE": 8.67, "range": "2.84 eV, 41% of their mean size (0.89 eV without RPBE)", "signs": "agree"}, "mean_of_all_copies_eV": {"rev-vdW-DF2": 4.84, "r²SCAN+rVV10": 5.28, "optB88-vdW": 4.54, "RPBE": 7.21}, "in_rev-vdW-DF2": {"copies_by_their_bonds": {"O to 1 Rh": 2, "C to 1 Rh; O to 1 Rh; O to 2 Rh": 1, "C to 1 Rh; O to 1 Rh (×2)": 1, "O to 2 Rh": 1}, "bonds_to_the_slab_Å": {"C–Rh": "2.11 to 2.13", "O–Rh": "2.04 to 2.35"}, "to_the_nearest_other_copy_Å": "2.74 to 3.25", "mean_bader_charge_e": -0.44, "work_function_eV": 4.77, "largest_move_of_a_slab_atom_Å": 0.18, "structure_Å": "C 2.53 8.31 3.61; C 2.37 9.32 2.50; O 2.29 8.74 1.34; C 2.25 10.69 2.70; C 2.46 11.46 3.90; C 2.96 10.86 5.20; O 2.24 12.70 3.90; C -0.77 8.94 2.37; C -1.07 7.58 2.91; O -1.52 6.70 2.06; C -0.91 7.21 4.24; C -0.46 8.04 5.33; C -0.24 7.32 6.66; O -0.20 9.25 5.27; C 4.09 6.05 1.84; C 5.06 4.99 1.41; O 4.63 3.78 1.26; C 6.45 5.36 1.44; C 7.43 4.40 2.03; C 7.30 4.18 3.50; O 8.30 3.81 1.38; C 0.53 1.62 3.64; C 0.82 2.16 2.28; O 0.06 1.85 1.33; C 1.96 3.10 2.12; C 1.54 4.39 2.74; C 1.90 4.66 4.17; O 0.85 5.23 2.12; C 5.67 11.23 2.96; C 5.94 9.77 2.88; O 5.71 9.22 1.68; C 6.35 8.96 3.91; C 6.54 9.37 5.30; C 6.64 8.23 6.30; O 6.57 10.54 5.70"}}, {"copies": 6, "per_nm²": 5.6, "each_further_copy_eV": {"rev-vdW-DF2": 10.74, "r²SCAN+rVV10": 11.1, "optB88-vdW": 10.47, "RPBE": 15.26, "range": "4.79 eV, 40% of their mean size (0.63 eV without RPBE)", "signs": "agree"}, "mean_of_all_copies_eV": {"rev-vdW-DF2": 5.82, "r²SCAN+rVV10": 6.25, "optB88-vdW": 5.53, "RPBE": 8.55}, "in_rev-vdW-DF2": {"copies_by_their_bonds": {"O to 1 Rh": 2, "O to 2 Rh": 1, "C to 1 Rh; C to 2 Rh; O to 1 Rh (×2)": 1, "O to 1 Rh (×2)": 1, "O to 1 Rh; O to 3 Rh": 1}, "bonds_to_the_slab_Å": {"C–Rh": "2.15 to 2.52", "O–Rh": "1.98 to 2.34"}, "to_the_nearest_other_copy_Å": "2.57 to 2.87", "mean_bader_charge_e": -0.51, "work_function_eV": 5.08, "largest_move_of_a_slab_atom_Å": 0.31, "structure_Å": "C 2.55 11.69 3.07; C 1.76 10.52 2.64; O 1.81 10.35 1.32; C 1.08 9.66 3.46; C 1.09 9.56 4.91; C 1.29 10.74 5.86; O 0.89 8.44 5.41; C 9.25 4.34 2.69; C 7.97 3.68 2.44; O 7.70 3.34 1.21; C 7.09 3.42 3.47; C 7.14 3.62 4.92; C 8.01 4.60 5.67; O 6.32 2.97 5.61; C 3.28 7.85 3.10; C 3.26 7.43 1.69; O 4.42 7.55 1.19; C 2.20 6.76 0.95; C 0.90 6.49 1.66; C 1.04 5.88 3.05; O -0.11 7.35 1.53; C 9.04 0.61 6.48; C 9.22 1.44 5.23; O 9.90 2.48 5.36; C 8.73 1.08 3.91; C 7.64 0.28 3.60; C 6.79 -0.24 4.74; O 7.24 0.03 2.38; C 6.29 6.34 3.67; C 6.02 5.70 2.35; O 6.85 5.99 1.41; C 4.90 4.93 2.03; C 3.83 4.47 2.77; C 3.67 4.47 4.27; O 2.87 3.87 2.11; C 11.72 1.81 3.33; C 11.53 1.11 2.05; O 11.91 1.79 0.97; C 11.00 -0.13 1.84; C 10.32 -1.06 2.66; C 10.58 -1.37 4.10; O 9.48 -1.81 2.07"}}], "denser_layers": "The search stopped once further copies bound over 3.5 eV more weakly than a lone one on PET-MAD. Beyond 5 in the cell further copies bind over 3.5 eV more weakly than a lone one in rev-vdW-DF2, so those rows are forced packings. A real layer may saturate well before that.", "whether_the_methods_agree_on_further_copies": {"margin_eV": 0.05, "on_each_member's_sign": {"agree": 6, "disagree": 0}, "on_each_pair's_order": {"agree": 14, "disagree": 1}}, "run_times": ["a search for a fragment's layers with the learned potential PET-MAD (156 atoms): 6,336 s on 16 vCPUs (AMD EPYC).", "anneals by molecular dynamics, and relaxations with a learned potential, and not DFT, 6 runs (86 to 156 atoms): 73 to 149 s each on one shared H100.", "relaxations with a learned potential, and not DFT, 6 runs (86 to 156 atoms): 2 to 5 s each on one shared H100.", "rev-vdW-DF2 relaxation of a slab in our DFT code, 25 runs (72 to 156 atoms): 34 to 657 s each on 16 vCPUs (AMD EPYC, Intel Xeon).", "rev-vdW-DF2 single point on a slab in our DFT code, with a search for lower electronic states, 8 runs (72 to 156 atoms): 36 to 958 s each on 16 vCPUs (AMD EPYC, Intel Xeon).", "r²SCAN+rVV10 single point on a slab in our DFT code, with a search for lower electronic states, 7 runs (72 to 156 atoms): 223 to 458 s each on 16 vCPUs (AMD EPYC).", "optB88-vdW single point on a slab in our DFT code, with a search for lower electronic states, 7 runs (72 to 156 atoms): 96 to 130 s each on 16 vCPUs (AMD EPYC).", "RPBE single point on a slab in our DFT code, with a search for lower electronic states, 7 runs (72 to 156 atoms): 52 to 95 s each on 16 vCPUs (AMD EPYC)."]}